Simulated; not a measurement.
{"material": "Ti on Ga₂AsP(001)", "family": "semiconductors under one contact", "design": {"semiconductor": "Ga2AsP", "face": "(001)", "contact": "Ti"}, "name": "Ti on Ga₂AsP(001)", "semiconductor": "Ga2AsP", "semiconductor_face": "(001)", "contact": "Ti", "contact_structure": "hcp", "contact_space_group": "P6_3/mmc", "spin": "none, so any magnetic order is left out", "terminating_element": null, "segregated_element": null, "method": "Periodic cells of alternating semiconductor and contact, each with two interfaces and its own orientation of the contact, which takes the strain. The learned potential PET-MAD chose each cell's endings and arrangement. Our DFT code then relaxed all but the semiconductor's middle in r²SCAN (PAW, 480 eV). A barrier joins r²SCAN's Fermi level to the bulk's HSE06 band edges through the electrostatic potential in that middle, with spin–orbit coupling in the valence edge. It and the interface energy are means of the cell's two interfaces. The interface energy is against the bulk semiconductor and the strained contact, whose strain energy is the learned potential's, at the chemical potentials given, which are in the middle of any range that is left free, and against the pure element for any added atoms. That with no reservoir has each cell at the potentials that favour it least, of those that the two crystals allow with the difference between the two mixed elements held as given. A relaxation has settled once its forces are under 0.12 eV/Å and the next step promises under 0.03 eV, or once they are under 0.35 eV/Å and two steps have gained under 0.03 eV.", "check_against_measurements": {"summary": "The calculated electron barriers were compared with 84 published values, for cleanly laid metals and a few silicides on 16 semiconductors, and their difference between two semiconductors under one contact was 0.42 eV off (root mean square), or 0.38 eV without two partly finished cases. Diamond, SiC, GaN and ZnO were then set aside, as their barriers had been 0.6 to 1.2 eV off in separate checks of changing the contact, and on the other eleven it was 0.30 eV off, against 0.58 eV for predicting none, with barriers that were 0.16 eV too low on average, and nearly 0.4 eV on ZnS, ZnTe and CdTe. The difference between two contacts on one III–V crystal was worse than predicting none, and so was that between two nitrides or other such compounds on Si or Ge. On Ge, counting a later comparison, six of the seven contacts that were calculated under 0.35 eV measure 0.49 to 0.60. The ordered alloys, InAs, GaSb, AlSb, AlP, BP, BAs, BeTe, CdSe, the polar faces of CdS, compound contacts on any of these but Si and Ge, hole barriers, interface energies and the effect of changing the face are unchecked.", "properties": {"electron barrier": {"bar": "missed, with an error in a change of 0.42 eV, against a bar of 0.40 and 1.50 for predicting no change, once two partly finished cases are counted", "least_change_taken_as_resolved": "0.45 eV"}}, "failed": {"a barrier's change between two contacts on one III–V crystal": "an error in a change of 0.22 eV, against a bar of 0.40 and 0.17 for predicting no change", "a barrier's change between two nitrides or other such compounds on Si or Ge": "an error in a change of 0.36 eV, against a bar of 0.40 and 0.26 for predicting no change"}}, "notes": ["arsenic's chemical potential is against its layers as r²SCAN relaxed them, which lie much further apart than in grey arsenic", "every interface is clean and at 0 K; the search lets the outer 3 to 4 Å of each crystal mix, which for a reactive metal can take up most or all of the contact, as that may be only 11 Å thick", "the search is short and can miss the lowest arrangement, and the barriers have no image lowering or band bending", "the k-mesh is shifted to leave out the zone's centre, so states at a band's very edge aren't sampled; a negative barrier means that the Fermi level lies in the band, and its size is rough", "VASP supplied the band edges' small steps from the k-mesh to the true extrema, and the spin–orbit shift", "the two mixed elements' chemical potentials differ as the energies of formation of GaAs and GaP do, or as nearly as the contact allows", "Ga₂AsP is an ordered crystal, which stands for the alloy with equal parts"], "caution": "Some of these results are doubtful; see the notes after them.", "electron_barrier_eV": 0.81, "hole_barrier_eV": 1.0, "hse06_band_gap_eV": 1.81, "interface_energy_J_per_m2": null, "interface_energy_with_no_reservoir_J_per_m2": null, "values_are": "means over the cells", "cells_without_a_result": 0, "barrier_standard_error_eV": 0.07, "barrier_standard_error_is": "from the 0.14 eV by which such a contact's cells usually scatter", "chemical_potentials_against_the_elements_eV": {"Ga": -0.44, "As": -0.44, "P": -0.59, "Ti": 0.0}, "cells": [{"contact_face": "(0001)", "contact_strains_percent": [5.3, -1.7], "area_angstrom2": 92.7, "formula": "As30Ga54P32Ti82", "electron_barrier_eV": 0.74, "hole_barrier_eV": 1.07, "interface_energy_J_per_m2": null, "k_mesh": [4, 4, 1], "largest_force_eV_per_angstrom": 0.069, "relaxation_settled": true, "thickest_mixed_layer_angstrom": 2.7, "contact_atoms": 82, "contact_atoms_over_3.6_angstrom_from_the_semiconductors": 36, "structure_from_the_learned_potential": {"lattice_angstrom": [[7.861, 3.931, 0.0], [-7.861, 7.861, 0.0], [2.128, 0.38, 41.233]], "species": ["Ti", "Ti", "Ti", "Ti", "Ti", "Ti", "Ti", "Ti", "Ti", "Ti", "Ti", "Ti", "P", "P", "P", "P", "P", "P", "Ti", "Ti", "Ti", "Ti", "Ti", "Ti", "Ti", "Ti", "Ti", "Ti", "P", "Ti", "Ti", "Ga", "Ga", "Ga", "Ga", "Ga", "Ga", "As", "As", "As", "As", "As", "As", "Ga", "Ga", "Ga", "Ga", "Ga", "Ga", "P", "P", "P", "P", "P", "P", "Ga", "Ga", "Ga", "Ga", "Ga", "Ga", "As", "As", "As", "As", "As", "As", "Ga", "Ga", "Ga", "Ga", "Ga", "Ga", "P", "P", "P", "P", "P", "P", "Ga", "Ga", "Ga", "Ga", "Ga", "Ga", "As", "As", "As", "As", "As", "As", "Ga", "Ga", "Ga", "Ga", "Ga", "Ga", "P", "P", "P", "P", "P", "P", "Ga", "Ga", "Ga", "Ga", "Ga", "Ga", "As", "As", "As", "As", "As", "As", "Ga", "Ga", "Ga", "Ga", "Ga", "Ga", "P", "P", "P", "P", "P", "P", "Ga", "Ga", "Ga", "Ga", "Ga", "Ti", "Ga", "Ti", "Ti", "P", "Ti", "Ti", "Ti", "Ti", "Ti", "Ti", "Ti", "As", "As", "As", "As", "As", "As", "Ti", "Ti", "Ti", "Ti", "Ti", "Ti", "Ti", "Ti", "Ti", "Ti", "Ti", "Ti", "Ti", "Ti", "Ti", "Ti", "Ti", "Ti", "Ti", "Ti", "Ti", "Ti", "Ti", "Ti", "Ti", "Ti", "Ti", "Ti", "Ti", "Ti", "Ti", "Ti", "Ti", "Ti", "Ti", "Ti", "Ti", "Ti", "Ti", "Ti", "Ti", "Ti", "Ti", "Ti", "Ti", "Ti", "Ti", "Ti"], "cartesian_positions_angstrom": [[-0.763, 2.029, -16.491], [-0.909, 5.094, -16.392], [-3.287, 3.818, -16.37], [2.261, 9.347, -16.467], [2.015, 6.419, -16.299], [-6.168, 8.281, -16.057], [1.535, 3.62, -16.099], [-3.774, 9.819, -16.144], [-3.074, 6.822, -16.005], [4.387, 4.788, -15.928], [-0.2, 7.95, -15.656], [-0.972, 10.802, -15.676], [-2.215, 8.794, -14.527], [0.479, 5.626, -14.5], [3.51, 6.608, -14.396], [6.246, 5.029, -14.388], [2.234, 2.142, -14.173], [1.378, 9.999, -14.264], [-0.318, 3.264, -13.914], [-4.512, 7.806, -13.836], [-3.943, 5.046, -13.863], [0.493, 0.382, -13.573], [-1.562, 6.565, -13.465], [2.428, 4.522, -13.475], [4.884, 3.086, -13.451], [1.512, 7.619, -13.362], [-0.593, 9.474, -12.804], [4.895, 5.958, -12.572], [-1.991, 4.326, -12.348], [-5.84, 6.368, -11.821], [2.03, 1.759, -11.691], [-3.394, 7.859, -11.464], [0.396, 4.003, -11.344], [7.412, 3.904, -11.25], [3.537, 8.022, -11.271], [3.597, 3.992, -11.186], [-0.301, 7.547, -11.163], [-0.033, 9.706, -9.853], [-3.926, 9.817, -9.802], [0.054, 1.944, -9.794], [3.95, 6.003, -9.812], [-3.946, 6.002, -9.759], [0.035, 5.745, -9.66], [-1.952, 2.016, -8.334], [-5.891, 5.898, -8.308], [-1.962, 9.852, -8.312], [1.984, 1.907, -8.262], [-1.974, 5.861, -8.284], [2.0, 5.908, -8.279], [1.967, 7.867, -6.966], [-5.912, 7.829, -6.943], [5.9, 3.962, -6.996], [-1.971, 3.925, -6.943], [-1.973, 7.862, -6.988], [1.984, 3.917, -6.975], [-3.93, 3.931, -5.61], [-3.93, 7.862, -5.61], [0.0, 0.0, -5.61], [0.0, 3.931, -5.61], [0.0, 7.862, -5.61], [3.93, 3.931, -5.61], [-3.93, 5.896, -4.171], [-3.93, 9.827, -4.171], [0.0, 1.965, -4.171], [0.0, 5.896, -4.171], [0.0, 9.827, -4.171], [3.93, 5.896, -4.171], [1.965, 9.827, -2.731], [1.965, 1.965, -2.731], [5.896, 5.896, -2.731], [-1.965, 5.896, -2.731], [-1.965, 9.827, -2.731], [1.965, 5.896, -2.731], [1.965, 7.862, -1.39], [-5.896, 7.862, -1.39], [5.896, 3.931, -1.39], [-1.965, 3.931, -1.39], [-1.965, 7.862, -1.39], [1.965, 3.931, -1.39], [-3.93, 3.931, -0.048], [-3.93, 7.862, -0.048], [0.0, 0.0, -0.048], [0.0, 3.931, -0.048], [0.0, 7.862, -0.048], [3.93, 3.931, -0.048], [-3.93, 5.896, 1.39], [-3.93, 9.827, 1.39], [0.0, 1.965, 1.39], [0.0, 5.896, 1.39], [0.0, 9.827, 1.39], [3.93, 5.896, 1.39], [1.965, 9.827, 2.83], [1.965, 1.965, 2.83], [5.896, 5.896, 2.83], [-1.965, 5.896, 2.83], [-1.965, 9.827, 2.83], [1.965, 5.896, 2.83], [1.965, 7.862, 4.172], [-5.896, 7.862, 4.172], [5.896, 3.931, 4.172], [-1.965, 3.931, 4.172], [-1.965, 7.862, 4.172], [1.965, 3.931, 4.172], [-3.93, 3.931, 5.513], [-3.93, 7.862, 5.513], [0.0, 0.0, 5.513], [0.0, 3.931, 5.513], [0.0, 7.862, 5.513], [3.93, 3.931, 5.513], [-3.872, 5.88, 6.964], [-3.87, 9.848, 6.981], [-0.01, 1.96, 6.955], [-0.093, 5.907, 6.978], [-0.03, 9.824, 6.952], [3.918, 5.891, 6.939], [1.977, 9.751, 8.276], [1.912, 5.899, 8.293], [5.869, 5.886, 8.375], [1.991, 1.972, 8.333], [-1.92, 9.858, 8.479], [-1.992, 5.84, 8.545], [-5.722, 7.788, 9.556], [2.001, 3.988, 9.68], [-2.006, 3.789, 9.813], [1.89, 7.818, 9.768], [-1.91, 7.943, 9.899], [6.017, 4.003, 9.905], [0.017, 3.478, 11.005], [-3.975, 7.81, 11.169], [3.969, 4.166, 11.162], [-7.214, 7.398, 11.259], [0.024, 8.19, 11.361], [1.815, 5.73, 11.522], [4.251, 7.105, 11.635], [-5.313, 5.252, 11.692], [-2.21, 9.934, 11.672], [-0.535, 5.677, 12.12], [-1.126, 1.227, 12.209], [3.287, 2.634, 13.241], [-2.524, 5.508, 13.544], [0.163, 10.092, 13.396], [-4.542, 7.586, 13.612], [0.201, 3.771, 13.628], [0.686, 7.042, 13.817], [1.096, 1.114, 13.681], [-1.976, 8.227, 13.834], [-2.192, 2.949, 13.876], [5.725, 3.446, 13.873], [2.468, 4.998, 14.061], [2.536, 9.101, 14.225], [-0.953, 1.228, 15.464], [3.731, 6.928, 15.628], [-6.366, 7.364, 15.874], [4.141, 3.965, 15.865], [-1.284, 7.001, 15.956], [-3.742, 8.811, 15.976], [1.719, 2.589, 15.778], [-1.161, 9.964, 15.968], [-1.43, 4.177, 16.096], [-3.86, 5.865, 16.215], [1.153, 5.447, 16.203], [1.225, 8.362, 16.32], [4.981, 2.528, 18.189], [7.523, 3.788, 18.063], [5.136, 5.615, 17.924], [2.46, 6.893, 18.228], [-0.45, 8.743, 18.415], [2.308, 1.118, 18.164], [-0.072, 2.736, 18.027], [-3.094, 4.481, 18.431], [-5.582, 6.099, 18.356], [2.428, 4.022, 18.224], [-0.41, 5.822, 18.286], [-2.945, 7.394, 18.315], [4.113, 3.919, 20.412], [-1.201, 1.269, 20.403], [3.984, 6.682, 20.493], [1.524, 8.427, 20.534], [-1.263, 10.133, 20.753], [1.454, 2.491, 20.542], [-1.095, 4.12, 20.337], [-3.916, 6.043, 20.78], [-6.532, 7.429, 20.56], [1.351, 5.553, 20.496], [-1.257, 7.181, 20.558], [-3.838, 8.858, 20.483], [4.601, 2.528, 22.844], [7.637, 3.886, 22.969], [5.022, 5.222, 22.801], [2.306, 7.134, 22.86], [-0.091, 8.631, 22.944], [2.435, 0.872, 22.752], [-0.409, 2.806, 22.683], [-2.843, 4.275, 22.572], [-5.671, 6.076, 23.011], [2.292, 4.184, 22.654], [-0.529, 5.796, 22.728], [-2.711, 7.695, 22.875]]}, "structure_relaxed_in_r2scan": {"lattice_angstrom": [[7.861, 3.931, 0.0], [-7.861, 7.861, 0.0], [2.037, 0.412, 41.129]], "species": ["Ti", "Ti", "Ti", "Ti", "Ti", "Ti", "Ti", "Ti", "Ti", "Ti", "Ti", "Ti", "P", "P", "P", "P", "P", "P", "Ti", "Ti", "Ti", "Ti", "Ti", "Ti", "Ti", "Ti", "Ti", "Ti", "P", "Ti", "Ti", "Ga", "Ga", "Ga", "Ga", "Ga", "Ga", "As", "As", "As", "As", "As", "As", "Ga", "Ga", "Ga", "Ga", "Ga", "Ga", "P", "P", "P", "P", "P", "P", "Ga", "Ga", "Ga", "Ga", "Ga", "Ga", "As", "As", "As", "As", "As", "As", "Ga", "Ga", "Ga", "Ga", "Ga", "Ga", "P", "P", "P", "P", "P", "P", "Ga", "Ga", "Ga", "Ga", "Ga", "Ga", "As", "As", "As", "As", "As", "As", "Ga", "Ga", "Ga", "Ga", "Ga", "Ga", "P", "P", "P", "P", "P", "P", "Ga", "Ga", "Ga", "Ga", "Ga", "Ga", "As", "As", "As", "As", "As", "As", "Ga", "Ga", "Ga", "Ga", "Ga", "Ga", "P", "P", "P", "P", "P", "P", "Ga", "Ga", "Ga", "Ga", "Ga", "Ti", "Ga", "Ti", "Ti", "P", "Ti", "Ti", "Ti", "Ti", "Ti", "Ti", "Ti", "As", "As", "As", "As", "As", "As", "Ti", "Ti", "Ti", "Ti", "Ti", "Ti", "Ti", "Ti", "Ti", "Ti", "Ti", "Ti", "Ti", "Ti", "Ti", "Ti", "Ti", "Ti", "Ti", "Ti", "Ti", "Ti", "Ti", "Ti", "Ti", "Ti", "Ti", "Ti", "Ti", "Ti", "Ti", "Ti", "Ti", "Ti", "Ti", "Ti", "Ti", "Ti", "Ti", "Ti", "Ti", "Ti", "Ti", "Ti", "Ti", "Ti", "Ti", "Ti"], "cartesian_positions_angstrom": [[-0.707, 2.024, -16.417], [-0.864, 5.089, -16.36], [-3.19, 3.777, -16.236], [2.267, 9.299, -16.34], [2.03, 6.383, -16.251], [-6.165, 8.227, -16.049], [1.576, 3.63, -16.087], [-3.734, 9.78, -16.152], [-3.12, 6.744, -15.957], [4.402, 4.744, -15.995], [-0.217, 7.926, -15.636], [-1.01, 10.79, -15.674], [-2.234, 8.748, -14.5], [0.504, 5.592, -14.436], [3.487, 6.595, -14.337], [6.202, 5.037, -14.339], [2.23, 2.111, -14.196], [1.351, 10.003, -14.203], [-0.299, 3.254, -13.8], [-4.543, 7.792, -13.813], [-3.914, 5.052, -13.731], [0.48, 0.377, -13.579], [-1.573, 6.511, -13.44], [2.467, 4.473, -13.458], [4.939, 3.067, -13.356], [1.514, 7.633, -13.381], [-0.62, 9.434, -12.762], [4.846, 6.003, -12.501], [-1.964, 4.302, -12.272], [-5.877, 6.381, -11.779], [1.987, 1.797, -11.763], [-3.399, 7.893, -11.468], [0.493, 4.001, -11.294], [7.296, 3.944, -11.28], [3.313, 7.933, -11.232], [3.565, 3.99, -11.134], [-0.028, 7.572, -11.126], [-0.075, 9.762, -9.837], [-3.943, 9.784, -9.776], [0.053, 1.936, -9.764], [3.958, 6.003, -9.769], [-3.976, 5.994, -9.79], [0.043, 5.74, -9.634], [-1.937, 2.022, -8.313], [-5.918, 5.925, -8.327], [-1.989, 9.847, -8.3], [1.97, 1.908, -8.251], [-1.995, 5.864, -8.299], [1.999, 5.9, -8.247], [1.967, 7.886, -6.96], [-5.908, 7.832, -6.921], [5.903, 3.958, -6.978], [-1.971, 3.938, -6.932], [-1.976, 7.857, -6.976], [1.986, 3.912, -6.944], [-3.93, 3.931, -5.61], [-3.93, 7.862, -5.61], [0.0, 0.0, -5.61], [0.0, 3.931, -5.61], [0.0, 7.862, -5.61], [3.93, 3.931, -5.61], [-3.93, 5.896, -4.171], [-3.93, 9.827, -4.171], [0.0, 1.965, -4.171], [0.0, 5.896, -4.171], [0.0, 9.827, -4.171], [3.93, 5.896, -4.171], [1.965, 9.827, -2.731], [1.965, 1.965, -2.731], [5.896, 5.896, -2.731], [-1.965, 5.896, -2.731], [-1.965, 9.827, -2.731], [1.965, 5.896, -2.731], [1.965, 7.862, -1.39], [-5.896, 7.862, -1.39], [5.896, 3.931, -1.39], [-1.965, 3.931, -1.39], [-1.965, 7.862, -1.39], [1.965, 3.931, -1.39], [-3.93, 3.931, -0.048], [-3.93, 7.862, -0.048], [0.0, 0.0, -0.048], [0.0, 3.931, -0.048], [0.0, 7.862, -0.048], [3.93, 3.931, -0.048], [-3.93, 5.896, 1.39], [-3.93, 9.827, 1.39], [0.0, 1.965, 1.39], [0.0, 5.896, 1.39], [0.0, 9.827, 1.39], [3.93, 5.896, 1.39], [1.965, 9.827, 2.83], [1.965, 1.965, 2.83], [5.896, 5.896, 2.83], [-1.965, 5.896, 2.83], [-1.965, 9.827, 2.83], [1.965, 5.896, 2.83], [1.965, 7.862, 4.172], [-5.896, 7.862, 4.172], [5.896, 3.931, 4.172], [-1.965, 3.931, 4.172], [-1.965, 7.862, 4.172], [1.965, 3.931, 4.172], [-3.93, 3.931, 5.513], [-3.93, 7.862, 5.513], [0.0, 0.0, 5.513], [0.0, 3.931, 5.513], [0.0, 7.862, 5.513], [3.93, 3.931, 5.513], [-3.851, 5.884, 6.948], [-3.888, 9.841, 6.976], [0.009, 1.962, 6.944], [-0.077, 5.9, 6.974], [-0.031, 9.828, 6.926], [3.922, 5.893, 6.943], [1.987, 9.773, 8.24], [1.917, 5.901, 8.323], [5.896, 5.873, 8.368], [1.987, 1.949, 8.372], [-1.932, 9.828, 8.463], [-1.977, 5.823, 8.565], [-5.77, 7.768, 9.579], [2.033, 3.993, 9.686], [-1.957, 3.768, 9.806], [1.883, 7.882, 9.693], [-1.941, 7.925, 9.876], [6.05, 3.962, 9.854], [0.083, 3.411, 10.999], [-3.994, 7.722, 11.169], [4.033, 4.176, 11.136], [-7.414, 7.3, 11.146], [-0.014, 8.224, 11.314], [1.852, 5.732, 11.592], [4.326, 7.163, 11.623], [-5.397, 5.098, 11.743], [-2.299, 9.896, 11.82], [-0.51, 5.63, 12.109], [-1.186, 1.203, 12.236], [3.187, 2.632, 13.198], [-2.512, 5.546, 13.546], [0.126, 10.181, 13.44], [-4.624, 7.64, 13.601], [0.204, 3.728, 13.622], [0.705, 7.058, 13.792], [0.993, 1.093, 13.728], [-1.973, 8.193, 13.885], [-2.212, 2.97, 13.888], [5.603, 3.481, 13.941], [2.46, 5.014, 14.068], [2.502, 9.113, 14.226], [-1.026, 1.242, 15.513], [3.788, 6.942, 15.712], [-6.414, 7.397, 15.935], [4.047, 3.955, 15.981], [-1.236, 7.044, 16.058], [-3.772, 8.741, 15.962], [1.693, 2.575, 15.817], [-1.208, 9.962, 15.962], [-1.374, 4.262, 16.099], [-3.868, 5.878, 16.179], [1.176, 5.478, 16.199], [1.233, 8.38, 16.324], [4.978, 2.432, 18.18], [7.468, 3.771, 18.099], [5.1, 5.591, 17.989], [2.447, 6.904, 18.238], [-0.468, 8.769, 18.38], [2.323, 1.162, 18.159], [-0.128, 2.658, 18.027], [-3.102, 4.481, 18.406], [-5.555, 6.116, 18.321], [2.255, 4.067, 18.287], [-0.323, 5.849, 18.327], [-2.958, 7.363, 18.268], [4.048, 3.889, 20.326], [-1.26, 1.266, 20.395], [3.939, 6.682, 20.496], [1.442, 8.434, 20.487], [-1.341, 10.154, 20.685], [1.341, 2.467, 20.524], [-1.143, 4.08, 20.299], [-3.971, 5.97, 20.728], [-6.584, 7.422, 20.513], [1.282, 5.606, 20.582], [-1.37, 7.168, 20.534], [-3.909, 8.828, 20.447], [4.594, 2.525, 22.777], [7.6, 3.885, 22.854], [4.954, 5.244, 22.743], [2.293, 7.162, 22.808], [-0.149, 8.61, 22.833], [2.345, 0.908, 22.715], [-0.446, 2.836, 22.665], [-2.844, 4.285, 22.577], [-5.7, 6.073, 22.963], [2.324, 4.155, 22.6], [-0.575, 5.78, 22.698], [-2.81, 7.651, 22.831]]}}, {"contact_face": "(10-11)", "contact_strains_percent": [4.3, -4.6], "area_angstrom2": 77.2, "formula": "As25Ga45P27Ti57", "electron_barrier_eV": 0.72, "hole_barrier_eV": 1.09, "interface_energy_J_per_m2": null, "rough_electron_barriers_at_the_semiconductors_upper_and_lower_faces_from_the_field_in_its_middle_eV": [0.95, 0.49], "k_mesh": [6, 2, 1], "largest_force_eV_per_angstrom": 0.118, "relaxation_settled": true, "thickest_mixed_layer_angstrom": 2.8, "contact_atoms": 57, "contact_atoms_over_3.6_angstrom_from_the_semiconductors": 20, "structure_from_the_learned_potential": {"lattice_angstrom": [[3.93, 3.931, 0.0], [-11.791, 7.861, 0.0], [1.36, -1.665, 38.584]], "species": ["Ti", "Ti", "Ti", "Ti", "Ti", "Ti", "Ti", "Ti", "Ti", "Ti", "P", "P", "P", "P", "P", "Ti", "Ti", "Ti", "Ti", "Ti", "P", "Ti", "Ti", "Ti", "Ti", "Ti", "Ga", "Ga", "Ga", "Ga", "Ga", "As", "As", "As", "As", "As", "Ga", "Ga", "Ga", "Ga", "Ga", "P", "P", "P", "P", "P", "Ga", "Ga", "Ga", "Ga", "Ga", "As", "As", "As", "As", "As", "Ga", "Ga", "Ga", "Ga", "Ga", "P", "P", "P", "P", "P", "Ga", "Ga", "Ga", "Ga", "Ga", "As", "As", "As", "As", "As", "Ga", "Ga", "Ga", "Ga", "Ga", "P", "P", "P", "P", "P", "Ga", "Ga", "Ga", "Ga", "Ga", "As", "As", "As", "As", "As", "Ga", "Ga", "Ga", "Ga", "Ga", "P", "P", "P", "P", "P", "Ga", "Ga", "Ga", "Ga", "Ga", "Ti", "P", "Ti", "Ti", "Ti", "Ti", "Ti", "Ti", "As", "As", "As", "As", "As", "Ti", "Ti", "Ti", "Ti", "Ti", "Ti", "Ti", "Ti", "Ti", "Ti", "Ti", "Ti", "Ti", "Ti", "Ti", "Ti", "Ti", "Ti", "Ti", "Ti", "Ti", "Ti", "Ti", "Ti", "Ti", "Ti", "Ti", "Ti", "Ti", "Ti"], "cartesian_positions_angstrom": [[-3.306, 1.913, -16.42], [-6.255, 6.838, -16.166], [2.4, 3.719, -16.267], [-7.768, 9.282, -16.202], [-1.644, 4.086, -16.246], [-4.762, 9.218, -16.199], [0.228, 1.997, -16.255], [-10.025, 7.722, -16.1], [-4.875, 4.277, -15.89], [-3.269, 6.614, -15.563], [-1.058, 5.823, -14.573], [-6.941, 5.108, -14.488], [-1.61, 1.841, -14.538], [-9.746, 9.686, -14.424], [-6.333, 9.968, -14.255], [0.522, 3.836, -13.975], [-8.238, 7.472, -13.848], [-7.793, 11.928, -13.817], [-2.726, 3.958, -13.736], [-5.026, 8.044, -13.577], [-4.429, 5.669, -13.545], [-1.893, 7.42, -13.022], [-6.524, 5.989, -12.141], [-2.049, 1.661, -12.007], [1.751, 2.036, -11.927], [-6.06, 9.946, -11.789], [-0.502, 4.001, -11.591], [-8.157, 8.007, -11.341], [-4.047, 7.809, -11.225], [-3.677, 3.989, -11.284], [-11.92, 7.843, -11.261], [-0.005, 5.868, -9.885], [-0.035, 2.066, -9.877], [-7.883, 5.974, -9.776], [-3.923, 5.881, -9.736], [-7.875, 9.842, -9.709], [-2.012, 1.948, -8.337], [-1.942, 5.892, -8.314], [-5.875, 5.868, -8.279], [1.894, 1.988, -8.284], [-5.882, 9.818, -8.242], [-9.838, 7.877, -6.974], [-5.895, 3.91, -6.96], [-5.896, 7.842, -6.962], [1.97, 3.942, -6.971], [-1.958, 3.914, -6.991], [-7.861, 7.862, -5.61], [-3.93, 3.931, -5.61], [-3.93, 7.862, -5.61], [0.0, 0.0, -5.61], [0.0, 3.931, -5.61], [-7.861, 9.827, -4.171], [-3.93, 5.896, -4.171], [-7.861, 5.896, -4.171], [0.0, 1.965, -4.171], [0.0, 5.896, -4.171], [-9.826, 9.827, -2.731], [-5.896, 5.896, -2.731], [-5.896, 9.827, -2.731], [-1.965, 1.965, -2.731], [-1.965, 5.896, -2.731], [-9.826, 7.862, -1.39], [-5.896, 3.931, -1.39], [-5.896, 7.862, -1.39], [1.965, 3.931, -1.39], [-1.965, 3.931, -1.39], [-7.861, 7.862, -0.048], [-3.93, 3.931, -0.048], [-3.93, 7.862, -0.048], [0.0, 0.0, -0.048], [0.0, 3.931, -0.048], [-7.861, 9.827, 1.39], [-3.93, 5.896, 1.39], [-7.861, 5.896, 1.39], [0.0, 1.965, 1.39], [0.0, 5.896, 1.39], [-9.826, 9.827, 2.83], [-5.896, 5.896, 2.83], [-5.896, 9.827, 2.83], [-1.965, 1.965, 2.83], [-1.965, 5.896, 2.83], [-9.826, 7.862, 4.172], [-5.896, 3.931, 4.172], [-5.896, 7.862, 4.172], [1.965, 3.931, 4.172], [-1.965, 3.931, 4.172], [-7.861, 7.862, 5.513], [-3.93, 3.931, 5.513], [-3.93, 7.862, 5.513], [0.0, 0.0, 5.513], [0.0, 3.931, 5.513], [-7.867, 9.79, 6.963], [-3.936, 5.919, 6.952], [-7.905, 5.874, 6.977], [-0.027, 1.958, 6.937], [0.054, 5.935, 6.965], [-1.941, 6.009, 8.311], [-5.915, 5.968, 8.351], [-9.872, 9.679, 8.356], [-1.925, 1.893, 8.455], [-5.934, 9.812, 8.454], [1.988, 3.749, 9.664], [-1.816, 4.129, 9.685], [-9.905, 7.794, 9.81], [-5.958, 7.788, 9.849], [-5.813, 4.036, 9.817], [-7.95, 11.364, 11.207], [0.19, 3.994, 11.163], [-8.019, 8.057, 11.261], [-4.024, 7.926, 11.245], [-3.604, 4.015, 11.289], [-1.667, 6.03, 11.429], [-1.112, 1.911, 11.608], [-6.014, 5.791, 11.731], [0.72, 5.918, 13.105], [-8.381, 5.868, 13.27], [-7.997, 9.661, 13.457], [0.156, 1.932, 13.514], [-3.678, 6.324, 13.374], [-5.187, 3.912, 13.414], [-1.654, 4.3, 13.771], [-6.15, 7.554, 13.818], [-9.993, 7.749, 13.945], [2.097, 3.842, 14.01], [-6.468, 5.219, 15.168], [-1.638, 6.373, 15.512], [-9.89, 9.728, 15.769], [0.157, 4.18, 15.736], [-8.029, 7.569, 15.728], [-6.08, 9.565, 15.733], [-1.738, 2.157, 15.68], [-3.552, 4.388, 15.58], [3.898, 3.822, 15.924], [-4.519, 7.152, 15.924], [-2.777, 6.456, 17.999], [-4.103, 9.193, 17.742], [-9.776, 7.443, 17.937], [0.159, 1.875, 17.848], [-1.561, 4.028, 17.888], [-5.188, 4.936, 17.789], [-6.428, 7.615, 18.008], [-8.17, 9.782, 17.985], [1.802, 4.212, 18.036], [-3.841, 2.46, 17.841], [-4.587, 6.988, 20.017], [-6.044, 9.497, 20.15], [0.028, -0.051, 20.032], [-1.812, 2.195, 20.099], [-3.04, 4.672, 20.415], [-6.95, 5.557, 20.255], [-8.376, 7.983, 20.205], [1.594, 2.322, 20.167], [-0.203, 4.612, 20.28], [-1.5, 7.134, 20.298]]}, "structure_relaxed_in_r2scan": {"lattice_angstrom": [[3.93, 3.931, 0.0], [-11.791, 7.861, 0.0], [1.38, -1.652, 38.564]], "species": ["Ti", "Ti", "Ti", "Ti", "Ti", "Ti", "Ti", "Ti", "Ti", "Ti", "P", "P", "P", "P", "P", "Ti", "Ti", "Ti", "Ti", "Ti", "P", "Ti", "Ti", "Ti", "Ti", "Ti", "Ga", "Ga", "Ga", "Ga", "Ga", "As", "As", "As", "As", "As", "Ga", "Ga", "Ga", "Ga", "Ga", "P", "P", "P", "P", "P", "Ga", "Ga", "Ga", "Ga", "Ga", "As", "As", "As", "As", "As", "Ga", "Ga", "Ga", "Ga", "Ga", "P", "P", "P", "P", "P", "Ga", "Ga", "Ga", "Ga", "Ga", "As", "As", "As", "As", "As", "Ga", "Ga", "Ga", "Ga", "Ga", "P", "P", "P", "P", "P", "Ga", "Ga", "Ga", "Ga", "Ga", "As", "As", "As", "As", "As", "Ga", "Ga", "Ga", "Ga", "Ga", "P", "P", "P", "P", "P", "Ga", "Ga", "Ga", "Ga", "Ga", "Ti", "P", "Ti", "Ti", "Ti", "Ti", "Ti", "Ti", "As", "As", "As", "As", "As", "Ti", "Ti", "Ti", "Ti", "Ti", "Ti", "Ti", "Ti", "Ti", "Ti", "Ti", "Ti", "Ti", "Ti", "Ti", "Ti", "Ti", "Ti", "Ti", "Ti", "Ti", "Ti", "Ti", "Ti", "Ti", "Ti", "Ti", "Ti", "Ti", "Ti"], "cartesian_positions_angstrom": [[-3.31, 1.934, -16.393], [-6.244, 6.875, -16.208], [2.326, 3.697, -16.286], [-7.724, 9.326, -16.2], [-1.628, 4.088, -16.274], [-4.733, 9.259, -16.193], [0.208, 1.96, -16.25], [-9.959, 7.746, -16.149], [-4.847, 4.344, -15.876], [-3.228, 6.628, -15.68], [-1.07, 5.809, -14.568], [-6.912, 5.191, -14.482], [-1.616, 1.799, -14.482], [-9.744, 9.683, -14.401], [-6.268, 9.992, -14.26], [0.497, 3.824, -13.958], [-8.184, 7.528, -13.825], [-7.76, 11.894, -13.792], [-2.706, 3.934, -13.721], [-4.97, 8.069, -13.563], [-4.358, 5.71, -13.594], [-1.882, 7.442, -13.066], [-6.446, 5.989, -12.113], [-2.022, 1.74, -12.002], [1.755, 1.96, -11.922], [-6.108, 9.909, -11.817], [-0.44, 3.998, -11.554], [-8.163, 7.961, -11.288], [-4.025, 7.82, -11.195], [-3.756, 3.979, -11.278], [-11.936, 7.836, -11.253], [-0.025, 5.845, -9.854], [-0.04, 2.059, -9.832], [-7.859, 5.954, -9.737], [-3.92, 5.875, -9.738], [-7.899, 9.844, -9.69], [-2.03, 1.938, -8.334], [-1.954, 5.89, -8.312], [-5.854, 5.875, -8.274], [1.886, 1.977, -8.274], [-5.892, 9.824, -8.259], [-9.836, 7.867, -6.956], [-5.896, 3.914, -6.949], [-5.894, 7.852, -6.953], [1.965, 3.934, -6.954], [-1.964, 3.914, -6.978], [-7.861, 7.862, -5.61], [-3.93, 3.931, -5.61], [-3.93, 7.862, -5.61], [0.0, 0.0, -5.61], [0.0, 3.931, -5.61], [-7.861, 9.827, -4.171], [-3.93, 5.896, -4.171], [-7.861, 5.896, -4.171], [0.0, 1.965, -4.171], [0.0, 5.896, -4.171], [-9.826, 9.827, -2.731], [-5.896, 5.896, -2.731], [-5.896, 9.827, -2.731], [-1.965, 1.965, -2.731], [-1.965, 5.896, -2.731], [-9.826, 7.862, -1.39], [-5.896, 3.931, -1.39], [-5.896, 7.862, -1.39], [1.965, 3.931, -1.39], [-1.965, 3.931, -1.39], [-7.861, 7.862, -0.048], [-3.93, 3.931, -0.048], [-3.93, 7.862, -0.048], [0.0, 0.0, -0.048], [0.0, 3.931, -0.048], [-7.861, 9.827, 1.39], [-3.93, 5.896, 1.39], [-7.861, 5.896, 1.39], [0.0, 1.965, 1.39], [0.0, 5.896, 1.39], [-9.826, 9.827, 2.83], [-5.896, 5.896, 2.83], [-5.896, 9.827, 2.83], [-1.965, 1.965, 2.83], [-1.965, 5.896, 2.83], [-9.826, 7.862, 4.172], [-5.896, 3.931, 4.172], [-5.896, 7.862, 4.172], [1.965, 3.931, 4.172], [-1.965, 3.931, 4.172], [-7.861, 7.862, 5.513], [-3.93, 3.931, 5.513], [-3.93, 7.862, 5.513], [0.0, 0.0, 5.513], [0.0, 3.931, 5.513], [-7.869, 9.798, 6.952], [-3.934, 5.915, 6.948], [-7.906, 5.874, 6.966], [-0.018, 1.959, 6.931], [0.052, 5.929, 6.956], [-1.937, 6.01, 8.326], [-5.919, 5.965, 8.352], [-9.864, 9.684, 8.371], [-1.921, 1.902, 8.452], [-5.936, 9.821, 8.46], [2.01, 3.77, 9.662], [-1.796, 4.098, 9.673], [-9.894, 7.797, 9.81], [-5.999, 7.795, 9.812], [-5.825, 4.035, 9.79], [-7.925, 11.362, 11.224], [0.208, 4.015, 11.155], [-7.979, 7.996, 11.261], [-4.084, 7.871, 11.197], [-3.649, 4.058, 11.2], [-1.656, 6.036, 11.411], [-1.073, 1.937, 11.588], [-6.111, 5.686, 11.813], [0.723, 5.958, 13.07], [-8.438, 5.854, 13.269], [-8.03, 9.662, 13.407], [0.16, 1.977, 13.515], [-3.664, 6.357, 13.357], [-5.152, 3.877, 13.421], [-1.611, 4.356, 13.807], [-6.178, 7.56, 13.811], [-10.005, 7.782, 13.955], [2.086, 3.85, 14.003], [-6.463, 5.199, 15.122], [-1.572, 6.431, 15.58], [-9.939, 9.776, 15.836], [0.151, 4.188, 15.743], [-8.054, 7.576, 15.735], [-6.088, 9.548, 15.769], [-1.715, 2.136, 15.741], [-3.537, 4.454, 15.605], [3.904, 3.811, 15.949], [-4.531, 7.159, 15.914], [-2.808, 6.426, 17.968], [-4.174, 9.188, 17.815], [-9.798, 7.462, 17.924], [0.114, 1.796, 17.925], [-1.553, 4.023, 17.869], [-5.243, 4.911, 17.758], [-6.449, 7.603, 17.974], [-8.133, 9.809, 18.017], [1.782, 4.17, 18.062], [-3.844, 2.476, 17.916], [-4.55, 7.1, 19.973], [-6.035, 9.513, 20.11], [0.006, -0.08, 20.039], [-1.806, 2.191, 20.083], [-3.083, 4.657, 20.3], [-6.879, 5.581, 20.218], [-8.337, 7.962, 20.209], [1.628, 2.308, 20.182], [-0.188, 4.579, 20.226], [-1.536, 7.064, 20.32]]}}, {"contact_face": "(10-11)", "contact_strains_percent": [2.5, -3.0], "area_angstrom2": 46.3, "formula": "As14Ga27P16Ti38", "electron_barrier_eV": 0.87, "hole_barrier_eV": 0.94, "interface_energy_J_per_m2": null, "rough_electron_barriers_at_the_semiconductors_upper_and_lower_faces_from_the_field_in_its_middle_eV": [0.71, 1.02], "depth_of_the_deepest_atom_whose_bonding_differs_from_the_bulks_angstrom": 3.9, "k_mesh": [6, 4, 1], "largest_force_eV_per_angstrom": 0.11, "relaxation_settled": true, "thickest_mixed_layer_angstrom": 3.5, "contact_atoms": 38, "contact_atoms_over_3.6_angstrom_from_the_semiconductors": 12, "structure_from_the_learned_potential": {"lattice_angstrom": [[3.93, 3.931, 0.0], [-7.861, 3.931, 0.0], [-0.981, 1.759, 38.93]], "species": ["Ti", "Ti", "Ti", "Ti", "Ti", "Ti", "P", "P", "P", "Ti", "Ti", "Ti", "Ti", "Ti", "P", "Ti", "Ti", "Ga", "Ga", "Ga", "As", "As", "As", "Ga", "Ga", "Ga", "P", "P", "P", "Ga", "Ga", "Ga", "As", "As", "As", "Ga", "Ga", "Ga", "P", "P", "P", "Ga", "Ga", "Ga", "As", "As", "As", "Ga", "Ga", "Ga", "P", "P", "P", "Ga", "Ga", "Ga", "As", "As", "As", "Ga", "Ga", "Ga", "P", "P", "P", "Ga", "Ti", "Ti", "Ga", "Ga", "Ti", "Ti", "Ti", "Ti", "As", "As", "Ti", "Ti", "Ti", "Ti", "Ti", "Ti", "Ti", "Ti", "Ti", "Ti", "Ti", "Ti", "Ti", "Ti", "Ti", "Ti", "Ti", "Ti", "Ti"], "cartesian_positions_angstrom": [[-0.383, 1.756, -16.361], [-3.075, 2.65, -16.711], [-1.656, 5.077, -16.223], [-6.083, 3.95, -16.304], [1.014, 4.107, -16.305], [-4.698, 6.579, -16.161], [-3.937, 4.362, -15.399], [-2.125, 1.718, -14.464], [-2.831, 6.402, -14.362], [-0.457, 6.195, -13.854], [-0.361, 0.315, -13.848], [-2.298, 4.072, -13.556], [0.571, 3.334, -13.749], [-5.204, 5.219, -13.506], [2.414, 3.235, -11.968], [-1.993, 1.69, -11.859], [-2.878, 6.478, -11.904], [-0.719, 4.357, -11.577], [-4.005, 3.916, -11.476], [0.775, 1.293, -11.719], [-3.945, 2.05, -9.857], [-0.146, 2.419, -9.783], [-3.886, 5.881, -9.706], [1.922, 1.98, -8.375], [-1.987, 1.905, -8.282], [-1.975, 5.868, -8.249], [-5.902, 3.95, -6.989], [1.961, 3.898, -6.96], [-1.956, 3.894, -6.949], [-3.93, 3.931, -5.61], [0.0, 0.0, -5.61], [0.0, 3.931, -5.61], [-3.93, 5.896, -4.171], [0.0, 1.965, -4.171], [0.0, 5.896, -4.171], [-5.896, 5.896, -2.731], [-1.965, 1.965, -2.731], [-1.965, 5.896, -2.731], [-5.896, 3.931, -1.39], [1.965, 3.931, -1.39], [-1.965, 3.931, -1.39], [-3.93, 3.931, -0.048], [0.0, 0.0, -0.048], [0.0, 3.931, -0.048], [-3.93, 5.896, 1.39], [0.0, 1.965, 1.39], [0.0, 5.896, 1.39], [-5.896, 5.896, 2.83], [-1.965, 1.965, 2.83], [-1.965, 5.896, 2.83], [-5.896, 3.931, 4.172], [1.965, 3.931, 4.172], [-1.965, 3.931, 4.172], [-3.93, 3.931, 5.513], [0.0, 0.0, 5.513], [0.0, 3.931, 5.513], [-3.859, 5.889, 6.992], [-0.069, 1.963, 6.917], [-0.088, 5.903, 6.992], [-5.923, 5.828, 8.223], [-2.034, 1.905, 8.362], [-1.985, 5.905, 8.634], [1.993, 3.796, 9.628], [-6.016, 4.277, 10.037], [-1.955, 3.53, 10.192], [-3.89, 4.658, 11.023], [0.04, 2.598, 11.14], [-1.555, 5.856, 11.229], [-4.271, 7.185, 11.33], [1.119, 5.002, 11.464], [-6.2, 4.796, 12.431], [-2.54, 3.175, 12.886], [-3.531, 5.735, 13.515], [-0.226, 4.734, 13.594], [-5.145, 3.055, 13.764], [-0.099, 2.214, 13.7], [2.359, 3.785, 13.683], [-6.792, 4.446, 15.325], [-1.85, 1.796, 15.641], [-3.948, 3.614, 15.954], [-1.846, 5.314, 15.85], [0.53, 3.496, 16.04], [-4.638, 6.356, 16.079], [-6.198, 3.124, 17.795], [-1.165, 0.376, 18.026], [-3.75, 1.645, 17.865], [-3.988, 4.897, 18.539], [1.244, 1.897, 18.056], [-1.538, 3.368, 18.066], [-4.719, 6.601, 20.724], [0.614, 3.806, 20.297], [-1.863, 5.267, 20.384], [-6.173, 4.166, 20.246], [-0.892, 1.529, 20.447], [-3.278, 2.811, 20.212]]}, "structure_relaxed_in_r2scan": {"lattice_angstrom": [[3.93, 3.931, 0.0], [-7.861, 3.931, 0.0], [-0.989, 1.701, 38.926]], "species": ["Ti", "Ti", "Ti", "Ti", "Ti", "Ti", "P", "P", "P", "Ti", "Ti", "Ti", "Ti", "Ti", "P", "Ti", "Ti", "Ga", "Ga", "Ga", "As", "As", "As", "Ga", "Ga", "Ga", "P", "P", "P", "Ga", "Ga", "Ga", "As", "As", "As", "Ga", "Ga", "Ga", "P", "P", "P", "Ga", "Ga", "Ga", "As", "As", "As", "Ga", "Ga", "Ga", "P", "P", "P", "Ga", "Ga", "Ga", "As", "As", "As", "Ga", "Ga", "Ga", "P", "P", "P", "Ga", "Ti", "Ti", "Ga", "Ga", "Ti", "Ti", "Ti", "Ti", "As", "As", "Ti", "Ti", "Ti", "Ti", "Ti", "Ti", "Ti", "Ti", "Ti", "Ti", "Ti", "Ti", "Ti", "Ti", "Ti", "Ti", "Ti", "Ti", "Ti"], "cartesian_positions_angstrom": [[-0.338, 1.791, -16.331], [-3.048, 2.691, -16.709], [-1.672, 5.108, -16.246], [-6.07, 3.911, -16.338], [0.971, 4.115, -16.323], [-4.727, 6.58, -16.158], [-3.939, 4.38, -15.366], [-2.113, 1.716, -14.456], [-2.831, 6.404, -14.361], [-0.454, 6.211, -13.897], [-0.341, 0.314, -13.83], [-2.295, 4.072, -13.561], [0.569, 3.307, -13.739], [-5.229, 5.242, -13.497], [2.41, 3.248, -11.95], [-2.008, 1.736, -11.884], [-2.899, 6.448, -11.898], [-0.672, 4.373, -11.574], [-4.047, 3.906, -11.476], [0.736, 1.259, -11.672], [-3.982, 2.085, -9.822], [-0.121, 2.398, -9.735], [-3.894, 5.939, -9.681], [1.922, 1.966, -8.354], [-2.005, 1.894, -8.307], [-1.995, 5.864, -8.228], [-5.897, 3.941, -6.959], [1.96, 3.896, -6.95], [-1.958, 3.88, -6.939], [-3.93, 3.931, -5.61], [0.0, 0.0, -5.61], [0.0, 3.931, -5.61], [-3.93, 5.896, -4.171], [0.0, 1.965, -4.171], [0.0, 5.896, -4.171], [-5.896, 5.896, -2.731], [-1.965, 1.965, -2.731], [-1.965, 5.896, -2.731], [-5.896, 3.931, -1.39], [1.965, 3.931, -1.39], [-1.965, 3.931, -1.39], [-3.93, 3.931, -0.048], [0.0, 0.0, -0.048], [0.0, 3.931, -0.048], [-3.93, 5.896, 1.39], [0.0, 1.965, 1.39], [0.0, 5.896, 1.39], [-5.896, 5.896, 2.83], [-1.965, 1.965, 2.83], [-1.965, 5.896, 2.83], [-5.896, 3.931, 4.172], [1.965, 3.931, 4.172], [-1.965, 3.931, 4.172], [-3.93, 3.931, 5.513], [0.0, 0.0, 5.513], [0.0, 3.931, 5.513], [-3.826, 5.879, 6.995], [-0.044, 1.966, 6.925], [-0.05, 5.904, 6.959], [-5.896, 5.814, 8.246], [-2.01, 1.924, 8.372], [-1.898, 5.884, 8.618], [2.003, 3.808, 9.614], [-6.052, 4.273, 10.06], [-1.987, 3.537, 10.216], [-3.933, 4.64, 11.066], [0.076, 2.71, 11.174], [-1.601, 5.884, 11.206], [-4.289, 7.214, 11.347], [1.134, 5.111, 11.422], [-6.228, 4.789, 12.466], [-2.583, 3.17, 12.965], [-3.598, 5.728, 13.544], [-0.244, 4.716, 13.526], [-5.221, 2.994, 13.765], [-0.106, 2.204, 13.725], [2.3, 3.817, 13.677], [-6.822, 4.45, 15.32], [-1.794, 1.883, 15.681], [-4.001, 3.602, 15.925], [-1.894, 5.274, 15.862], [0.517, 3.584, 16.043], [-4.717, 6.354, 16.048], [-6.281, 3.113, 17.766], [-1.189, 0.407, 17.996], [-3.803, 1.71, 17.966], [-3.941, 4.781, 18.49], [1.264, 1.934, 18.072], [-1.482, 3.396, 18.082], [-4.69, 6.569, 20.632], [0.592, 3.804, 20.328], [-1.791, 5.269, 20.352], [-6.114, 4.118, 20.226], [-0.863, 1.474, 20.424], [-3.183, 2.823, 20.265]]}}, {"contact_face": "(10-11)", "contact_strains_percent": [5.1, -5.3], "area_angstrom2": 61.8, "formula": "As22Ga36P19Ti48", "electron_barrier_eV": 0.89, "hole_barrier_eV": 0.91, "interface_energy_J_per_m2": null, "k_mesh": [6, 2, 1], "largest_force_eV_per_angstrom": 0.122, "relaxation_settled": true, "thickest_mixed_layer_angstrom": 3.0, "contact_atoms": 48, "contact_atoms_over_3.6_angstrom_from_the_semiconductors": 15, "structure_from_the_learned_potential": {"lattice_angstrom": [[3.93, 3.931, 0.0], [-7.861, 7.861, 0.0], [-0.733, 3.856, 38.939]], "species": ["Ti", "Ti", "Ti", "Ti", "Ti", "Ti", "Ti", "Ti", "P", "As", "P", "P", "Ti", "Ti", "Ti", "Ti", "As", "Ti", "Ti", "Ga", "Ti", "Ti", "Ga", "Ga", "Ga", "As", "As", "As", "As", "Ga", "Ga", "Ga", "Ga", "P", "P", "P", "P", "Ga", "Ga", "Ga", "Ga", "As", "As", "As", "As", "Ga", "Ga", "Ga", "Ga", "P", "P", "P", "P", "Ga", "Ga", "Ga", "Ga", "As", "As", "As", "As", "Ga", "Ga", "Ga", "Ga", "P", "P", "P", "P", "Ga", "Ga", "Ga", "Ga", "As", "As", "As", "As", "Ga", "Ga", "Ga", "Ga", "P", "P", "P", "P", "Ga", "Ga", "Ga", "Ti", "Ti", "Ga", "As", "Ti", "Ti", "Ti", "Ti", "Ti", "Ti", "As", "As", "As", "Ti", "Ti", "Ti", "Ti", "Ti", "Ti", "Ti", "Ti", "Ti", "Ti", "Ti", "Ti", "Ti", "Ti", "Ti", "Ti", "Ti", "Ti", "Ti", "Ti", "Ti", "Ti", "Ti", "Ti"], "cartesian_positions_angstrom": [[1.077, 4.579, -16.341], [-3.637, 7.287, -16.281], [-0.579, 2.4, -16.299], [-0.669, 6.911, -16.25], [-2.386, 4.766, -16.241], [-1.822, 9.579, -15.926], [-4.519, 11.062, -15.857], [-6.198, 8.712, -15.548], [-3.948, 9.063, -14.738], [1.343, 6.576, -14.725], [1.121, 3.033, -14.258], [-2.176, 6.528, -14.239], [-0.73, 4.593, -14.049], [-3.848, 4.577, -13.84], [2.874, 4.948, -13.628], [-4.474, 7.076, -13.48], [-6.891, 7.472, -13.237], [-2.368, 8.814, -12.946], [-5.119, 9.848, -12.739], [-2.046, 3.048, -12.128], [0.512, 3.87, -11.769], [-2.127, 5.799, -11.807], [-0.393, 7.929, -11.233], [-3.946, 7.843, -11.032], [3.17, 4.16, -11.004], [-0.028, 5.733, -9.944], [0.053, 2.164, -9.808], [-3.968, 9.914, -9.759], [-3.89, 5.854, -9.634], [-1.958, 2.003, -8.385], [1.93, 1.952, -8.267], [-2.002, 9.836, -8.282], [-1.867, 5.834, -8.262], [-1.954, 7.844, -6.981], [-5.898, 7.858, -6.943], [1.963, 3.963, -6.99], [-1.974, 3.894, -6.944], [-3.93, 3.931, -5.61], [-3.93, 7.862, -5.61], [0.0, 0.0, -5.61], [0.0, 3.931, -5.61], [-3.93, 5.896, -4.171], [-3.93, 9.827, -4.171], [0.0, 1.965, -4.171], [0.0, 5.896, -4.171], [-1.965, 9.827, -2.731], [-5.896, 9.827, -2.731], [1.965, 5.896, -2.731], [-1.965, 5.896, -2.731], [-1.965, 7.862, -1.39], [-5.896, 7.862, -1.39], [1.965, 3.931, -1.39], [-1.965, 3.931, -1.39], [-3.93, 3.931, -0.048], [-3.93, 7.862, -0.048], [0.0, 0.0, -0.048], [0.0, 3.931, -0.048], [-3.93, 5.896, 1.39], [-3.93, 9.827, 1.39], [0.0, 1.965, 1.39], [0.0, 5.896, 1.39], [-1.965, 9.827, 2.83], [-5.896, 9.827, 2.83], [1.965, 5.896, 2.83], [-1.965, 5.896, 2.83], [-1.965, 7.862, 4.172], [-5.896, 7.862, 4.172], [1.965, 3.931, 4.172], [-1.965, 3.931, 4.172], [-3.93, 3.931, 5.513], [-3.93, 7.862, 5.513], [0.0, 0.0, 5.513], [0.0, 3.931, 5.513], [-3.912, 5.891, 6.996], [-3.928, 9.833, 6.915], [-0.054, 1.973, 6.949], [-0.004, 5.88, 6.972], [-5.917, 9.794, 8.281], [-1.998, 9.796, 8.374], [1.934, 5.888, 8.424], [-1.922, 5.898, 8.462], [-5.913, 7.886, 9.707], [-2.045, 7.914, 9.772], [2.265, 3.8, 9.754], [-1.912, 3.877, 9.832], [0.162, 3.581, 10.913], [-3.978, 7.704, 11.114], [-3.553, 11.185, 11.438], [-1.623, 1.664, 11.5], [-5.921, 9.686, 11.607], [-4.988, 5.034, 11.729], [-0.209, 5.999, 11.77], [-2.234, 4.489, 12.299], [-5.297, 7.181, 13.425], [-3.277, 9.147, 13.533], [0.404, 4.016, 13.584], [-0.295, 0.274, 13.72], [-0.53, 7.408, 13.867], [-2.959, 6.272, 13.975], [-1.836, 2.432, 14.132], [1.924, 1.883, 14.2], [-1.739, 4.687, 15.674], [-4.661, 5.565, 15.903], [2.143, 4.162, 16.0], [-0.004, 2.373, 16.044], [-2.508, 7.503, 16.119], [-6.609, 7.564, 16.049], [0.378, 6.434, 16.245], [-4.468, 9.453, 16.325], [-4.478, 7.424, 18.17], [-2.472, 9.42, 18.236], [0.339, 4.349, 18.213], [-1.616, 2.473, 18.286], [1.252, 1.58, 18.351], [3.234, 3.562, 18.454], [-1.512, 6.448, 18.416], [-3.545, 4.572, 18.229], [-4.591, 9.33, 20.495], [-6.499, 7.413, 20.402], [0.573, 6.362, 20.557], [-1.539, 4.411, 20.501], [1.241, 3.525, 20.803], [-0.628, 1.546, 20.69], [-1.444, 8.382, 20.552], [-3.522, 6.541, 20.556]]}, "structure_relaxed_in_r2scan": {"lattice_angstrom": [[3.93, 3.931, 0.0], [-7.861, 7.861, 0.0], [-0.787, 3.783, 38.841]], "species": ["Ti", "Ti", "Ti", "Ti", "Ti", "Ti", "Ti", "Ti", "P", "As", "P", "P", "Ti", "Ti", "Ti", "Ti", "As", "Ti", "Ti", "Ga", "Ti", "Ti", "Ga", "Ga", "Ga", "As", "As", "As", "As", "Ga", "Ga", "Ga", "Ga", "P", "P", "P", "P", "Ga", "Ga", "Ga", "Ga", "As", "As", "As", "As", "Ga", "Ga", "Ga", "Ga", "P", "P", "P", "P", "Ga", "Ga", "Ga", "Ga", "As", "As", "As", "As", "Ga", "Ga", "Ga", "Ga", "P", "P", "P", "P", "Ga", "Ga", "Ga", "Ga", "As", "As", "As", "As", "Ga", "Ga", "Ga", "Ga", "P", "P", "P", "P", "Ga", "Ga", "Ga", "Ti", "Ti", "Ga", "As", "Ti", "Ti", "Ti", "Ti", "Ti", "Ti", "As", "As", "As", "Ti", "Ti", "Ti", "Ti", "Ti", "Ti", "Ti", "Ti", "Ti", "Ti", "Ti", "Ti", "Ti", "Ti", "Ti", "Ti", "Ti", "Ti", "Ti", "Ti", "Ti", "Ti", "Ti", "Ti"], "cartesian_positions_angstrom": [[1.162, 4.52, -16.336], [-3.65, 7.221, -16.312], [-0.539, 2.396, -16.308], [-0.65, 6.768, -16.268], [-2.452, 4.686, -16.308], [-1.732, 9.463, -16.004], [-4.485, 11.066, -15.801], [-6.165, 8.685, -15.545], [-3.908, 9.035, -14.785], [1.39, 6.546, -14.736], [1.145, 2.985, -14.237], [-2.153, 6.5, -14.269], [-0.718, 4.543, -14.02], [-3.874, 4.49, -13.849], [2.798, 4.87, -13.558], [-4.472, 7.048, -13.508], [-6.89, 7.489, -13.166], [-2.365, 8.822, -12.984], [-5.084, 9.794, -12.755], [-2.084, 3.003, -12.103], [0.521, 3.941, -11.798], [-2.197, 5.837, -11.877], [-0.428, 7.954, -11.214], [-3.88, 7.85, -11.024], [3.234, 4.114, -10.984], [-0.042, 5.78, -9.935], [0.048, 2.181, -9.831], [-3.983, 9.903, -9.719], [-3.919, 5.862, -9.621], [-1.96, 2.006, -8.388], [1.898, 1.966, -8.26], [-2.013, 9.846, -8.254], [-1.881, 5.846, -8.264], [-1.961, 7.851, -6.964], [-5.9, 7.87, -6.929], [1.963, 3.969, -6.975], [-1.968, 3.902, -6.937], [-3.93, 3.931, -5.61], [-3.93, 7.862, -5.61], [0.0, 0.0, -5.61], [0.0, 3.931, -5.61], [-3.93, 5.896, -4.171], [-3.93, 9.827, -4.171], [0.0, 1.965, -4.171], [0.0, 5.896, -4.171], [-1.965, 9.827, -2.731], [-5.896, 9.827, -2.731], [1.965, 5.896, -2.731], [-1.965, 5.896, -2.731], [-1.965, 7.862, -1.39], [-5.896, 7.862, -1.39], [1.965, 3.931, -1.39], [-1.965, 3.931, -1.39], [-3.93, 3.931, -0.048], [-3.93, 7.862, -0.048], [0.0, 0.0, -0.048], [0.0, 3.931, -0.048], [-3.93, 5.896, 1.39], [-3.93, 9.827, 1.39], [0.0, 1.965, 1.39], [0.0, 5.896, 1.39], [-1.965, 9.827, 2.83], [-5.896, 9.827, 2.83], [1.965, 5.896, 2.83], [-1.965, 5.896, 2.83], [-1.965, 7.862, 4.172], [-5.896, 7.862, 4.172], [1.965, 3.931, 4.172], [-1.965, 3.931, 4.172], [-3.93, 3.931, 5.513], [-3.93, 7.862, 5.513], [0.0, 0.0, 5.513], [0.0, 3.931, 5.513], [-3.899, 5.894, 6.998], [-3.91, 9.831, 6.907], [-0.049, 1.975, 6.937], [0.009, 5.89, 6.971], [-5.906, 9.786, 8.261], [-1.989, 9.79, 8.388], [1.956, 5.909, 8.434], [-1.904, 5.936, 8.474], [-5.906, 7.902, 9.676], [-2.04, 7.928, 9.809], [2.215, 3.804, 9.698], [-1.923, 3.921, 9.822], [0.156, 3.579, 10.924], [-4.001, 7.706, 11.11], [-3.456, 11.218, 11.459], [-1.631, 1.622, 11.472], [-5.831, 9.789, 11.637], [-4.958, 5.113, 11.734], [-0.134, 6.025, 11.793], [-2.188, 4.509, 12.238], [-5.318, 7.249, 13.488], [-3.316, 9.241, 13.506], [0.42, 4.076, 13.584], [-0.287, 0.272, 13.724], [-0.531, 7.437, 13.88], [-3.009, 6.2, 13.947], [-1.824, 2.439, 14.071], [1.913, 1.942, 14.172], [-1.772, 4.655, 15.646], [-4.732, 5.572, 15.889], [2.183, 4.204, 16.029], [0.013, 2.393, 16.024], [-2.604, 7.519, 16.069], [-6.655, 7.512, 16.081], [0.379, 6.34, 16.166], [-4.558, 9.419, 16.303], [-4.524, 7.369, 18.154], [-2.53, 9.372, 18.221], [0.287, 4.295, 18.144], [-1.649, 2.418, 18.209], [1.217, 1.512, 18.343], [3.198, 3.499, 18.475], [-1.551, 6.382, 18.309], [-3.567, 4.5, 18.201], [-4.644, 9.282, 20.389], [-6.561, 7.399, 20.369], [0.501, 6.27, 20.378], [-1.548, 4.298, 20.424], [1.184, 3.412, 20.693], [-0.701, 1.464, 20.683], [-1.416, 8.277, 20.47], [-3.432, 6.392, 20.462]]}}], "notes_on_the_results": {"why_null": "Values of interface_energy_J_per_m2 and interface_energy_with_no_reservoir_J_per_m2 that aren't known to be sound are left out.", "notes": ["in cells 1, 2, 3 and 4 the two interfaces together are rich in the semiconductor's anions, as the search could choose among a face's endings and add atoms; a real contact with fewer to draw on could have another barrier", "in all of its cells the two crystals have mixed, so the interface isn't abrupt: the barrier there is that of the mixed layer found, and not of the contact's own crystal and face, and the interface energy includes the heat of that reaction, as far as this thin cell and short search let it go", "the search could add or remove atoms at the chemical potentials given, as if from a reservoir", "along (001) this ordered alloy is a stack of pure planes, and the search tried only three of each face's four endings, so which parent compound's layer meets the contact, and a surplus of up to a plane, may come from that limit or from only a slight preference"]}, "run_times": ["structure search with the learned potential PET-MAD, 8 runs (95 to 224 atoms): 440 to 826 s each on 16 vCPUs (AMD EPYC, Intel Xeon).", "r²SCAN relaxation in our DFT code (198 atoms): 570 s on 60 vCPUs (Intel Xeon).", "r²SCAN single point in our DFT code (198 atoms): 1,812 s on 60 vCPUs (Intel Xeon).", "r²SCAN relaxation in our DFT code, 3 runs (95 to 154 atoms): 170 to 626 s each on 16 vCPUs (Intel Xeon).", "r²SCAN single point in our DFT code, 3 runs (95 to 154 atoms): 166 to 442 s each on 16 vCPUs (Intel Xeon)."]}